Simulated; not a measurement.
{"formula": "NaLaBr4", "space_group": "P2/c", "property": "relaxed structure and formation energy", "method": {"name": "r²SCAN+rVV10", "program": "dft"}, "notes": ["The hull is built from a list of measured and predicted phases of these elements, in the same method. Most of those were relaxed by a learned potential and then loosely by DFT, which in a few left the potential's cell as it was.", "A label such as Br1 counts that element's sites, in the structure's order.", "The formation energy is relative to bcc Na, double hcp La and solid Br₂.", "Our list of phases has no other structure of this formula, so none was compared.", "The gap of a halide in r²SCAN+rVV10 is typically 25 to 35% too narrow, by our tests."], "values": {"formation_energy_eV_per_atom": -2.057, "energy_above_hull_meV_per_atom": 77, "cohesive_energy_eV_per_atom": 3.94, "band_gap_eV": 4.01, "gap_is_direct": false, "least_direct_gap_eV": 4.03, "density_g_per_cm3": 3.97, "volume_Å3_per_atom": 33.6, "magnetic_order": "none", "dimensions_of_bonding": 3, "is_polar": false, "nearest_neighbours_Å": {"La–Br": 2.86, "Na–Br": 2.89}, "neighbours": {"Na": "6 Br (2 at 2.89, 2 at 2.92 and 2 at 2.96 Å) [NaBr₆ octahedron, angles 83 to 96°]", "La": "6 Br (2 at 2.86, 2 at 2.97 and 2 at 3.05 Å) [LaBr₆ octahedron, angles 79 to 103°]", "Br1": "1 La at 2.86 Å and 2 Na at 2.89 and 2.92 Å", "Br2": "1 Na at 2.96 Å and 2 La at 2.97 and 3.05 Å"}, "lowest_mixture_of_other_formulas": [{"formula": "LaBr3", "space_group": "P6_3/m", "share_of_atoms": 0.667, "formation_energy_eV_per_atom": -2.301, "structure_is_from": "the Materials Project"}, {"formula": "NaBr", "space_group": "Fm-3m", "share_of_atoms": 0.333, "formation_energy_eV_per_atom": -1.8, "structure_is_from": "the Materials Project"}], "energy_above_that_mixture_meV_per_atom": 77}, "structure": {"cell": {"a": 6.821, "b": 8.09, "c": 7.308, "beta": 88.61}, "sites": [["Na", "2e", 0, 0.1458, 0.25], ["La", "2f", 0.5, 0.6766, 0.25], ["Br", "4g", 0.2427, 0.1032, 0.5658], ["Br", "4g", 0.2584, 0.4013, 0.082]], "relaxed_in": "r²SCAN+rVV10", "before_relaxation": {"source": "a calculated one, made by putting other elements into a structure from the Materials Project or the Crystallography Open Database and relaxing it with the learned potential PET-OMat", "space_group": "P2/c", "cell": {"a": 6.997, "b": 8.443, "c": 7.499, "beta": 91.85}, "sites": [["Na", "2e", 0, 0.1388, 0.25], ["La", "2f", 0.5, 0.6617, 0.25], ["Br", "4g", 0.2371, 0.118, 0.5838], ["Br", "4g", 0.2707, 0.3939, 0.0727]]}}, "notes_on_the_results": {"notes": ["DFT reaches this structure both by itself and after a learned potential has taken the relaxation's first steps. No distortion of lower symmetry was looked for, except any that an order of spins or orbitals brings, so the crystal may be unstable against one.", "Through its 6 Br, Na shares edges with 2 Na, and corners with 8 La. Through its 6 Br, La shares edges with 2 La, and corners with 8 Na.", "No moments survive from a start with parallel spins.", "The band gap is indirect, from a point near k = (0.02, 0.46, 0.14) to a point near k = (0.26, 0, −0.29). The least direct gap lies at a point near k = (0.06, 0.47, 0.23). Here k is in the reciprocal axes of the conventional cell."], "on_the_method": {"known_error": "On compounds with a large volume per atom in our tests, it missed measured formation enthalpies by 0.06 eV per atom and volumes by 1.7% on average. Its competing phases and elements may have used any of our builds. Put on one zero, their energies agreed within 0.13 meV per atom in nine of ten, but about one magnetic run in fifty ended in another state."}}, "run_times": {"relaxation_and_ground_state": ["The learned potential PET-MAD, first guess at the structure, which DFT may not use (12 atoms): 14 s on 4 vCPUs (Intel Xeon).", "r²SCAN+rVV10 single point, 2 runs (12 atoms, 24 k-points, spin-polarised): 16 to 18 s each on 4 vCPUs (Intel Xeon).", "r²SCAN+rVV10 single point (12 atoms, 96 k-points): 6 s on 16 vCPUs (Intel Xeon).", "r²SCAN+rVV10 relaxation, 2 runs (12 atoms, 6 steps): 7 s (24 k-points) and 10 s (16 k-points) on 16 vCPUs (Intel Xeon).", "r²SCAN+rVV10 single point with band energies, 2 runs (12 atoms, 36 k-points): 8 s (bands at 97 k-points) and 10 s (bands at 36 k-points) on 16 vCPUs (Intel Xeon).", "Together these used 14 vCPU-minutes."]}}